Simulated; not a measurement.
{"formula": "NaTl2SbCl6", "space_group": "P2_1/c", "property": "orbital make-up of the electronic states", "method": {"name": "r²SCAN+rVV10, with Löwdin's projections of the states", "program": "our DFT code", "known_error": "In our tests on 61 crystals, our DFT code and VASP agreed within 0.05 eV on a centre and 1 point on a share nine times in ten, but another choice of orbitals often changes a share by 10 to 60% of itself, and typically moves a centre by 0.1 eV, or by 0.3 for an early metal's d and 0.7 for a metal's p."}, "notes": ["Our DFT code projects the states on free atoms' orbitals, made orthogonal by Löwdin's method, and our own script averages over energy, so counts and shares are approximate.", "A shell's centre is the mean energy of the middle 80% of its filled states, over all its element's atoms, and its marks are the means around their 10% and 90% points. Its count includes its share of the bonds, so a formally empty shell has one too.", "Energies are from the valence-band top, and states are counted down to −17 eV. A shell may have gaps between its marks, so its centre is a mean and needn't be a level. Weight in a distant band can pull a mark far out, and the centre too.", "The shares of the highest filled and the lowest empty state are means over any states that are degenerate with them. Those within 0.3 eV can differ, since a flatter band nearby can outweigh that state.", "The rest of the states lies in shells that aren't named, such as most elements' outer s, or in no orbital, as between the atoms. Most metals' empty p shells aren't projected on, so their neighbours' counts and shares take in part of that weight.", "These states are calculated without spin–orbit coupling, which would split Sb 5p and Tl 6p.", "The remaining notes are on the crystal's structure and ground state.", "Without spin–orbit coupling, the gap in r²SCAN+rVV10 of a halide of Tl or Pb is typically about 10% too narrow.", "With spin–orbit coupling a gap in r²SCAN+rVV10 is usually too narrow, so it needn't be nearer the real one than the gap without."], "structure": {"cell": {"a": 7.057, "b": 7.611, "c": 12.543, "beta": 123.6}, "sites": [["Na", "2a", 0, 0, 0], ["Tl", "4e", 0.2225, 0.078, 0.7505], ["Sb", "2d", 0.5, 0, 0.5], ["Cl", "4e", 0.1466, 0.1867, 0.4579], ["Cl", "4e", 0.2768, 0.7001, 0.4583], ["Cl", "4e", 0.3425, 0.0143, 0.2531]], "relaxed_in": "r²SCAN+rVV10", "starting_structure": "a calculated one from the Open Quantum Materials Database"}, "values": {"filled_shells": {"Tl 6s": {"electrons_per_atom": 2.0, "centre_eV": -3.2, "lower_mark_eV": -4.6, "upper_mark_eV": -0.7}, "Tl 6p": {"electrons_per_atom": 0.7, "centre_eV": null, "lower_mark_eV": null, "upper_mark_eV": -1.8}, "Sb 5s": {"electrons_per_atom": 2.0, "centre_eV": -6.88, "lower_mark_eV": -11.7, "upper_mark_eV": -0.1}, "Sb 5p": {"electrons_per_atom": 1.9, "centre_eV": null, "lower_mark_eV": null, "upper_mark_eV": -3.6}, "Cl 3p": {"electrons_per_atom": 5.5, "centre_eV": -2.22, "lower_mark_eV": -4.1, "upper_mark_eV": -1.0}}, "shares_within_0.3_eV_of_the_valence_band_top_percent": {"Cl 3p": 72, "Sb 5s": 23, "Tl 6s": 2, "Tl 6p": 1, "the rest": 2}, "shares_within_0.3_eV_of_the_conduction_band_bottom_percent": {"Sb 5p": 51, "Cl 3p": 18, "Tl 6p": 12, "the rest": 18}, "shares_of_the_highest_filled_state_percent": {"Cl 3p": 73, "Sb 5s": 23, "Tl 6s": 2, "the rest": 1}, "shares_of_the_lowest_empty_state_percent": {"Sb 5p": 49, "Cl 3p": 15, "Tl 6p": 12, "the rest": 24}}, "ground_state": {"method": "r²SCAN+rVV10", "program": "our DFT code", "energy_above_hull_meV_per_atom": 18, "magnetic_order": "none"}, "notes_on_the_results": {"notes": ["Part of Tl 6p lies far down, among the s bands, which pull its lower mark down to −14.8 eV, and can pull its centre too, which comes out at −4.96 eV, so neither is given as a value.", "Part of Sb 5p lies far down, among the s bands, which pull its lower mark down to −14.6 eV, and can pull its centre too, which comes out at −5.25 eV, so neither is given as a value."]}, "run_times": {"this_property": ["Our DFT code, r²SCAN+rVV10 single point with density of states (20 atoms, 48 k-points, 384-point k-mesh for the density of states): 99 s on 16 vCPUs (Intel Xeon)."]}}